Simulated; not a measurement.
{"formula": "NiNb3S6", "space_group": "P6_322", "property": "surface energy and work function", "of": {"face": "(1 0 -1 1)", "terminations": ["S, with Nb at 0.59 Å, S at 0.78 Å, S at 1.22 Å, Nb at 1.37 Å, S at 1.56 Å and Ni at 1.76 Å beneath it as cut", "S, with Nb at 0.61 Å, S at 0.78 Å, S at 1.22 Å, Nb at 1.37 Å, S at 1.56 Å, S at 1.99 Å, Nb at 2.14 Å, S at 2.34 Å and Ni at 2.54 Å beneath it as cut"]}, "method": {"name": "r²SCAN on a slab", "program": "dft", "known_error": "In our r²SCAN tests on four faces of Fe and Ni, work functions were 0.25 to 1.0 eV too low, and Fe's mean surface energy matched measurement; other magnets' are untested."}, "notes": ["Those differ slightly, which adds to the error of any difference between the runs, and can by itself fail a check.", "The slab was started in the crystal's magnetic order, and no other was tried at the face.", "The surface stress is rough: in our test on one face of a metal, it went from 0.8 to 1.9 N/m with the mesh and the thickness.", "The moments are sizes, for each element's outermost atoms, however deep those lie. Each is within a sphere whose radius is about 0.4 of its atom's shortest bond, so a change in that bond at the face changes the value by that alone.", "The cut isn't flat, but goes round some atoms.", "The slab's two sides differ, so its energy and stress are their means, and any pair of numbers is in the order of the terminations.", "The slab is bare and stoichiometric. A learned potential (PET-OMat) chose its cut and starting positions, from which r²SCAN relaxed it, with its middle held. A reconstruction may have been missed, and no other thickness was tried.", "The remaining notes are on the crystal's structure and ground state.", "Without a U, r²SCAN can turn an insulating sulfide or selenide with moments into a metal, as r²SCAN did GaV₄S₈ in our tests, though most such metals had no gap in HSE06 either.", "r²SCAN can give a metal moments that are too large, or that the real one lacks, and can choose the wrong order."], "values": {"mean_surface_energy_J_per_m2": 1.33, "work_function_eV": [4.57, 4.6], "mean_tensile_surface_stress_averaged_over_directions_N_per_m": 0.5, "outer_atoms_move_out_from_slab_middle_A": [{"S": 0.03}, {"S": 0.01}], "moment_within_spheres_of_topmost_atoms_μB": [{"Ni": 0.83}, {"Ni": 0.88}], "their_moment_within_spheres_in_the_crystal_μB": [{"Ni": 1.22}, {"Ni": 1.22}]}, "structure": {"cell": {"a": 5.801, "c": 11.974}, "sites": [["Ni", "2c", "1/3", "2/3", 0.25], ["Nb", "2a", 0, 0, 0], ["Nb", "4f", "1/3", "2/3", 0.5032], ["S", "12i", -0.0022, 0.3321, 0.6301]], "relaxed_in": "r²SCAN", "starting_structure": "a measured one from the Crystallography Open Database", "slab": {"atoms": 120, "thickness_A": 13.9, "surface_cell": {"a": 11.61, "b": 13.3, "gamma": 77.4}}}, "ground_state": {"method": "r²SCAN", "program": "dft", "energy_above_hull_meV_per_atom": 0, "magnetic_order": "antiferromagnetic"}, "notes_on_the_results": {"notes": ["The cut breaks 10.6 Nb–Nb (3.35 Å), 10.6 Nb–S (2.47 to 2.50 Å) and 4.0 Ni–S (2.40 Å) bonds per nm², for the two new faces together.", "Another cut of this face gives 1.35 J/m², as the mean of its two sides."]}, "run_times": {"this_property": ["The learned potential PET-OMat, first guess at the structure, which DFT may not use (40 atoms): 10 s on 4 vCPUs (AMD EPYC).", "The learned potential PET-OMat, screening and relaxations of candidate slabs, 5 runs: from 10 s (at most 96 atoms) to 3.8 min (at most 96 atoms, 5 faces) on 16 vCPUs, summing to 9.3 min.", "r²SCAN relaxation in a fixed cell, 3 runs (28 k-points, spin-polarised, cell with vacuum): from 3.4 min (40 atoms, 5 steps) to 6.9 min (80 atoms, 6 steps) on 16 vCPUs (AMD EPYC), summing to 15 min.", "r²SCAN relaxation in a fixed cell, 2 runs (120 atoms, 12 k-points, spin-polarised, cell with vacuum): 8.3 min (6 steps) and 23 min (11 steps) on 32 vCPUs (AMD EPYC).", "r²SCAN single point, 5 runs (spin-polarised): from 2.7 min (40 atoms, 60 k-points, cell with vacuum) to 12 min (40 atoms, 360 k-points) on 16 vCPUs (AMD EPYC), summing to 30 min.", "r²SCAN single point, 4 runs (spin-polarised): from 6.1 min (80 atoms, 50 k-points, cell with vacuum) to 29 min (120 atoms, 25 k-points, cell with vacuum) on 32 vCPUs, summing to 58 min.", "r²SCAN relaxation in a fixed cell (80 atoms, 28 k-points, spin-polarised, cell with vacuum, 7 steps): 3.7 h on 16 vCPUs (AMD EPYC).", "Together these used 121 vCPU-hours.", "These runs were for 6 cuts of its faces together."]}}